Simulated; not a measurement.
{"series": "Core levels after adsorption of the fluoromethanes on hydroxylated monoclinic HfO₂(-111), with 2.3 terminal OH and 2.3 bridging OH per nm²", "what_changes": "the number of F", "about": "These values are gathered from the members' own records, and the series may have further members that aren't given here. A pair of members is compared in the methods that have both. The methods disagree on it if two put it in opposite orders, each by more than any stated margin, and it's otherwise too close to tell if one is within that margin. Signs are counted likewise. A percentage is null where the mean size is within the margin. Agreement between methods doesn't show that they're right.", "quantities": [{"quantity": "F 1s binding energy from the clean face's vacuum level, in eV", "methods_and_checks": ["Plane-wave PAW DFT in VASP 6.6.1, as the difference of total energies with and without a core hole, corrected on a surface for the hole's periodic images. Each functional takes the same structure, which r²SCAN+rVV10 in our DFT code relaxed, mostly from a learned potential's proposal. Each element's binding energies are tied to one measured line, so the functionals' agreement on their size shows little, and it's their changes between members that test them. The runs have a frozen core, and on our test molecules r²SCAN's 2p shifts of Al, Si, P and S were on average 6 to 7% larger than all-electron PySCF's, by up to 0.6 eV, and some metals' were off by as large a share or more. A small shift whose initial- and final-state parts nearly cancel can be off by a larger one. A member with unlike atoms of an element gives the sort that its note names. Unless the quantity names an element, that atom can be of another element from one member to the next, as the one that binds comes first. Outside metals each face has its own zero, its vacuum level, so a change of binding energy between faces includes that of their potentials, and spectra wouldn't show it as it stands. Members can differ in their site and coverage, and their own records have the known errors."], "members": [{"member": "CH3F", "note": "1s of F in CH3F, bonded to C, and to Hf of the surface; its sort is unchecked against measurements", "r²SCAN": 692.51, "HSE06": 692.48, "PBEsol": 692.51}, {"member": "CH2F2", "note": "1s of F in CH2F2, bonded to C, and to Hf of the surface; its sort is unchecked against measurements", "r²SCAN": 693.0, "HSE06": 692.98, "PBEsol": 692.94}, {"member": "CHF3", "note": "1s of F in CHF3, bonded to C, and to Hf of the surface; its sort is unchecked against measurements", "r²SCAN": 693.37, "HSE06": 693.37, "PBEsol": 693.26}, {"member": "CF4", "note": "1s of F in CF4, bonded to C, and to Hf of the surface; its sort is unchecked against measurements", "r²SCAN": 694.43, "HSE06": 694.45, "PBEsol": 694.26}], "agreement": {"margin": 0.1, "all methods": {"on_each_member's_sign": {"agree": 4, "disagree": 0}, "on_each_pair's_order": {"agree": 6, "disagree": 0}}, "HSE06 against r²SCAN": {"on_each_member's_sign": {"agree": 4, "disagree": 0}, "on_each_pair's_order": {"agree": 6, "disagree": 0}, "mean_difference": -0.0075, "mean_absolute_difference_as_percent_of_the_mean_size": 0.0, "mean_absolute_difference_in_changes_between_members_as_percent_of_their_mean_size": 2.8}, "PBEsol against r²SCAN": {"on_each_member's_sign": {"agree": 4, "disagree": 0}, "on_each_pair's_order": {"agree": 6, "disagree": 0}, "mean_difference": -0.085, "mean_absolute_difference_as_percent_of_the_mean_size": 0.0, "mean_absolute_difference_in_changes_between_members_as_percent_of_their_mean_size": 9.1}}}, {"quantity": "shift of the named atom's line from the free molecule's, in eV", "methods_and_checks": ["Plane-wave PAW DFT in VASP 6.6.1, as the difference of total energies with and without a core hole, corrected on a surface for the hole's periodic images. Each functional takes the same structure, which r²SCAN+rVV10 in our DFT code relaxed, mostly from a learned potential's proposal. Each element's binding energies are tied to one measured line, so the functionals' agreement on their size shows little, and it's their changes between members that test them. The runs have a frozen core, and on our test molecules r²SCAN's 2p shifts of Al, Si, P and S were on average 6 to 7% larger than all-electron PySCF's, by up to 0.6 eV, and some metals' were off by as large a share or more. A small shift whose initial- and final-state parts nearly cancel can be off by a larger one. A member with unlike atoms of an element gives the sort that its note names. Unless the quantity names an element, that atom can be of another element from one member to the next, as the one that binds comes first. Outside metals each face has its own zero, its vacuum level, so a change of binding energy between faces includes that of their potentials, and spectra wouldn't show it as it stands. Members can differ in their site and coverage, and their own records have the known errors."], "members": [{"member": "CH3F", "note": "1s of F in CH3F, bonded to C, and to Hf of the surface; counted from free CH3F's F bonded to C; its sort is unchecked against measurements", "r²SCAN": -0.33, "HSE06": -0.33, "PBEsol": -0.45}, {"member": "CH2F2", "note": "1s of F in CH2F2, bonded to C, and to Hf of the surface; counted from free CH2F2's F bonded to C; its sort is unchecked against measurements", "r²SCAN": -0.72, "HSE06": -0.72, "PBEsol": -0.82}, {"member": "CHF3", "note": "1s of F in CHF3, bonded to C, and to Hf of the surface; counted from free CHF3's F bonded to C; its sort is unchecked against measurements", "r²SCAN": -1.19, "HSE06": -1.2, "PBEsol": -1.29}, {"member": "CF4", "note": "1s of F in CF4, bonded to C, and to Hf of the surface; counted from free CF4's F bonded to C; its sort is unchecked against measurements", "r²SCAN": -0.96, "HSE06": -0.97, "PBEsol": -1.07}], "agreement": {"margin": 0.1, "all methods": {"on_each_member's_sign": {"agree": 4, "disagree": 0}, "on_each_pair's_order": {"agree": 6, "disagree": 0}}, "HSE06 against r²SCAN": {"on_each_member's_sign": {"agree": 4, "disagree": 0}, "on_each_pair's_order": {"agree": 6, "disagree": 0}, "mean_difference": -0.005, "mean_absolute_difference_as_percent_of_the_mean_size": 0.6, "mean_absolute_difference_in_changes_between_members_as_percent_of_their_mean_size": 1.4}, "PBEsol against r²SCAN": {"on_each_member's_sign": {"agree": 4, "disagree": 0}, "on_each_pair's_order": {"agree": 6, "disagree": 0}, "mean_difference": -0.108, "mean_absolute_difference_as_percent_of_the_mean_size": 13.4, "mean_absolute_difference_in_changes_between_members_as_percent_of_their_mean_size": 2.5}}}, {"quantity": "C 1s binding energy from the clean face's vacuum level, in eV", "methods_and_checks": ["Plane-wave PAW DFT in VASP 6.6.1, as the difference of total energies with and without a core hole, corrected on a surface for the hole's periodic images. Each functional takes the same structure, which r²SCAN+rVV10 in our DFT code relaxed, mostly from a learned potential's proposal. Each element's binding energies are tied to one measured line, so the functionals' agreement on their size shows little, and it's their changes between members that test them. The runs have a frozen core, and on our test molecules r²SCAN's 2p shifts of Al, Si, P and S were on average 6 to 7% larger than all-electron PySCF's, by up to 0.6 eV, and some metals' were off by as large a share or more. A small shift whose initial- and final-state parts nearly cancel can be off by a larger one. A member with unlike atoms of an element gives the sort that its note names. Unless the quantity names an element, that atom can be of another element from one member to the next, as the one that binds comes first. Outside metals each face has its own zero, its vacuum level, so a change of binding energy between faces includes that of their potentials, and spectra wouldn't show it as it stands. Members can differ in their site and coverage, and their own records have the known errors."], "members": [{"member": "CH3F", "note": "1s of C in CH3F, bonded to 3 H and F; its own record has a doubt; its sort is unchecked against measurements. Its energy was slow to settle, probably as electrons drifted into a level that the hole pulls down, so every functional's value may include some or all of that transfer.", "HSE06": 292.62, "PBEsol": 292.33}, {"member": "CH2F2", "note": "1s of C in CH2F2, bonded to 2 H and 2 F; its own record has a doubt; its sort is unchecked against measurements. Its energy was slow to settle, probably as electrons drifted into a level that the hole pulls down, so every functional's value may include some or all of that transfer.", "HSE06": 295.35, "PBEsol": 294.95}, {"member": "CHF3", "note": "1s of C in CHF3, bonded to H and 3 F; its own record has a doubt; its sort is unchecked against measurements. Its energy was slow to settle, probably as electrons drifted into a level that the hole pulls down, so every functional's value may include some or all of that transfer.", "r²SCAN": 297.68, "HSE06": 297.9, "PBEsol": 297.37}, {"member": "CF4", "note": "1s of C in CF4, bonded to 4 F; its own record has a doubt; its sort is unchecked against measurements. Its energy was slow to settle, probably as electrons drifted into a level that the hole pulls down, so every functional's value may include some or all of that transfer.", "HSE06": 301.26, "PBEsol": 300.54}]}, {"quantity": "shift from the substrate's own line, of a surface atom that the species has changed, in eV", "methods_and_checks": ["Plane-wave PAW DFT in VASP 6.6.1, as the difference of total energies with and without a core hole, corrected on a surface for the hole's periodic images. Each functional takes the same structure, which r²SCAN+rVV10 in our DFT code relaxed, mostly from a learned potential's proposal. Each element's binding energies are tied to one measured line, so the functionals' agreement on their size shows little, and it's their changes between members that test them. The runs have a frozen core, and on our test molecules r²SCAN's 2p shifts of Al, Si, P and S were on average 6 to 7% larger than all-electron PySCF's, by up to 0.6 eV, and some metals' were off by as large a share or more. A small shift whose initial- and final-state parts nearly cancel can be off by a larger one. A member with unlike atoms of an element gives the sort that its note names. Unless the quantity names an element, that atom can be of another element from one member to the next, as the one that binds comes first. Outside metals each face has its own zero, its vacuum level, so a change of binding energy between faces includes that of their potentials, and spectra wouldn't show it as it stands. Members can differ in their site and coverage, and their own records have the known errors."], "members": [{"member": "CH3F", "note": "4f7/2 of surface Hf bonded to 6 O, and to F of the species; its sort is unchecked against measurements", "r²SCAN": 0.26, "HSE06": 0.28, "PBEsol": 0.26}, {"member": "CH2F2", "note": "4f7/2 of surface Hf bonded to 6 O, and to F of the species; its sort is unchecked against measurements", "r²SCAN": 0.23, "HSE06": 0.25, "PBEsol": 0.23}, {"member": "CHF3", "note": "4f7/2 of surface Hf bonded to 6 O, and to F of the species; its sort is unchecked against measurements", "r²SCAN": 0.24, "HSE06": 0.27, "PBEsol": 0.24}, {"member": "CF4", "note": "4f7/2 of surface Hf bonded to 6 O, and to F of the species; its sort is unchecked against measurements", "r²SCAN": 0.21, "HSE06": 0.24, "PBEsol": 0.22}], "agreement": {"margin": 0.1, "all methods": {"on_each_member's_sign": {"agree": 4, "disagree": 0}, "on_each_pair's_order": {"agree": 0, "disagree": 0, "too_close_to_tell": 6}}, "HSE06 against r²SCAN": {"on_each_member's_sign": {"agree": 4, "disagree": 0}, "on_each_pair's_order": {"agree": 0, "disagree": 0, "too_close_to_tell": 6}, "mean_difference": 0.025, "mean_absolute_difference_as_percent_of_the_mean_size": 10.6, "mean_absolute_difference_in_changes_between_members_as_percent_of_their_mean_size": null}, "PBEsol against r²SCAN": {"on_each_member's_sign": {"agree": 4, "disagree": 0}, "on_each_pair's_order": {"agree": 0, "disagree": 0, "too_close_to_tell": 6}, "mean_difference": 0.0025, "mean_absolute_difference_as_percent_of_the_mean_size": 1.1, "mean_absolute_difference_in_changes_between_members_as_percent_of_their_mean_size": null}}}]}